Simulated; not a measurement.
{"formula": "InCl", "space_group": "P2_13", "property": "relaxed structure and ground state", "method": {"name": "vdW-DF3-opt2", "program": "VASP 6.6.1", "in_general": "The crystal is relaxed with density functional theory in VASP, a plane-wave PAW code, using vdW-DF3-opt2, a nonlocal van der Waals functional, with spin. DFT starts from a learned potential's guess (PET-MAD or PET-OMat) where that lies near the starting structure, and from the starting structure too where the guess goes far. A few collinear magnetic orders are tried wherever a moment survives, and the relaxation keeps the starting symmetry unless such an order lowers it. All this is at 0 K, for perfectly ordered crystals, without zero-point energy, spin–orbit coupling or a Hubbard U. VASP gives the energies, forces and stresses, and our own optimiser moves the atoms and the cell, with the stress corrected for the finite cutoff."}, "structure": {"cell": {"a": 12.242}, "sites": [["In", "4a", 0.0319, 0.0319, 0.0319], ["In", "4a", 0.4667, 0.4667, 0.4667], ["In", "12b", 0.0309, 0.7522, 0.7801], ["In", "12b", 0.0298, 0.7482, 0.2816], ["Cl", "4a", 0.2073, 0.2073, 0.2073], ["Cl", "4a", 0.798, 0.798, 0.798], ["Cl", "12b", -0.0007, 0.2993, 0.9491], ["Cl", "12b", 0.009, 0.2996, 0.4455]], "relaxed_in": "vdW-DF3-opt2", "starting_structure": "a measured one from the Crystallography Open Database", "before_relaxation": {"space_group": "P2_13", "cell": {"a": 12.368}, "sites": [["In", "4a", 0.032, 0.032, 0.032], ["In", "4a", 0.469, 0.469, 0.469], ["In", "12b", 0.028, 0.752, 0.778], ["In", "12b", 0.0292, 0.7487, 0.2788], ["Cl", "4a", 0.2029, 0.2029, 0.2029], ["Cl", "4a", 0.7983, 0.7983, 0.7983], ["Cl", "12b", 0.004, 0.304, 0.9472], ["Cl", "12b", 0.0097, 0.3025, 0.45]]}}, "values": {"volume_Å3_per_atom": 28.67, "density_g_per_cm3": 4.35, "formation_energy_eV_per_atom": -0.985, "band_gap_eV": 2.06, "least_direct_gap_eV": 2.06, "magnetic_order": "none"}, "measured": ["Measured at an unlisted temperature: a = 12.368 Å (Acta Crystallographica 20, 905, 1966; COD 2310999). The relaxed volume is 3.0% smaller. In the measured cell, the relaxed fractional coordinates put every atom within 0.10 Å of its measured place."], "notes_on_the_results": {"notes": ["Relaxed InCl: space group P2_13, 64 atoms in the primitive cell, 28.67 Å³ per atom, 4.35 g/cm³", "Neighbours: In1, In2 and In3 have 6 Cl (3 at 2.89 to 2.95 and 3 at 3.36 to 3.50 Å) and 3 In at 3.52 to 3.59 Å [more Cl from 3.72 Å]. In4 has 6 Cl at 2.89 to 3.47 Å and 3 In (1 at 3.58 and 2 at 3.59 Å). Cl1 has 6 In (3 at 2.95 and 3 at 3.36 Å). Cl2 and Cl4 have 6 In (3 at 2.89 to 2.95 and 3 at 3.44 to 3.50 Å). Cl3 has 6 In at 2.89 to 3.45 Å.", "Formation energy: −0.985 eV per atom, from tetragonal In (space group I4/mmm) and Cl₂ molecules.", "Magnetism: no moments survive from a start with parallel spins.", "Band gap (vdW-DF3-opt2): 2.06 eV, direct, at a point near k = (0.18, 0, 0.17). Here k is in the reciprocal axes of the conventional cell."]}, "run_times": {"this_calculation": ["The learned potential PET-MAD, first guess at the structure, which DFT may not use (64 atoms): 14 s on 4 vCPUs (AMD EPYC).", "VASP, vdW-DF3-opt2 single point (64 atoms, 4 k-points, spin-polarised, light settings): 12 min on 32 vCPUs (AMD EPYC).", "The learned potential PET-OMat, finite-difference Hessian to precondition DFT's relaxation, 2 runs (64 atoms): 13 to 15 s each on 4 vCPUs (AMD EPYC).", "VASP, vdW-DF3-opt2 relaxation, 2 runs (64 atoms): 34 min (4 k-points, 4 steps) and 39 min (3×3×3 k-mesh, 3 steps) on 32 vCPUs (AMD EPYC).", "VASP, vdW-DF3-opt2 single point with band energies (64 atoms, 2×2×2 k-mesh, bands at 37 k-points): 2.2 h on 32 vCPUs (Intel Xeon).", "Together these used 115 vCPU-hours."]}}